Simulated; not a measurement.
{"formula": "LaMnGe2", "space_group": "P2_1/m", "property": "plasma frequency and Fermi velocity", "method": {"name": "r²SCAN", "program": "The DFT code and BoltzTraP2 26.3.1", "known_error": "In our tests on 28 metals, its plasma frequencies missed the measured ones by 13% in the median and were mostly too high, most of all in the magnets Fe and FeSn, at 1.7 and 2.6 times the measured."}, "notes": ["BoltzTraP2 interpolated the bands from 1256 irreducible k-points. The sums over the Fermi surface are at 300 K, without spin–orbit coupling. The plasma frequency is Drude's, unscreened. All electrons are taken to have one mean free path λ, which isn't calculated. Correlations that make electrons heavier are left out.", "These are the figures of the magnetic order that is given, and can change much with that order.", "The remaining notes are on the crystal's structure and ground state.", "A non-collinear magnetic order, of which none was calculated, may be lower.", "r²SCAN can give a metal moments that are too large, or that the real one lacks, and can choose the wrong order."], "values": {"plasma_frequency_eV": 2.3, "rms_fermi_velocity_1e5_m_per_s": 2.83, "resistivity_times_mean_free_path_1e-16_ohm_m2": 29.9, "lowest_plasma_frequency_eV": 2.01, "highest_plasma_frequency_eV": 2.66, "resistivity_times_mean_free_path_along_best_axis_1e-16_ohm_m2": 23.5, "resistivity_times_mean_free_path_along_worst_axis_1e-16_ohm_m2": 36.8}, "structure": {"cell": {"a": 4.57, "b": 4.424, "c": 8.746, "beta": 104.34}, "sites": [["La", "2e", 0.0999, 0.25, 0.2091], ["Mn", "2e", 0.3422, 0.25, 0.6284], ["Ge", "2e", 0.465, 0.25, 0.9217], ["Ge", "2e", 0.7795, 0.25, 0.5065]], "relaxed_in": "r²SCAN", "starting_structure": "a calculated one from the Alexandria database"}, "ground_state": {"method": "r²SCAN", "program": "dft", "energy_above_hull_meV_per_atom": 66, "magnetic_order": "antiferromagnetic"}, "notes_on_the_results": {"notes": ["The plasma frequency is 2.66 eV along b, 2.19 at 4° from a and 2.01 at 4° from the normal to the ab plane, with a root mean square of 2.30. On their own k-mesh, these sums have 0.54 states per eV and atom at the Fermi level.", "The resistivity times λ is 23.5 × 10⁻¹⁶ Ω m² along b, 32.6 at 3° from the normal to the bc plane and 36.8 at 3° from c, with a harmonic mean of 29.9.", "The remaining notes are on the crystal's structure and ground state.", "The crystal's relaxation began in space group Cmcm with 8 atoms in the primitive cell, and didn't keep that symmetry.", "Another structure of this formula, one from Alexandria in space group Pnma, lies 18 meV per atom below the crystal."]}, "run_times": {"this_property": ["r²SCAN single point with band energies, 8 runs (16 atoms, 288 k-points, spin-polarised): from 53 s (bands at 72 k-points) to 3.0 min (bands at 628 k-points) on 16 vCPUs (AMD EPYC), summing to 14 min.", "BoltzTraP2, band interpolation and Boltzmann transport, 4 runs (16 atoms, 14 bands): from 4 s (72 irreducible k-points) to 13 s (1,256 irreducible k-points) on 4 vCPUs (AMD EPYC), summing to 28 s.", "Together these used 3.6 vCPU-hours."]}}